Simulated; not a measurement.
{"step": "O–H → H on another O, sought towards the channel's middle, in a cell of charge +1", "site": "one of the stack's own O atoms", "place": "0.7 Å into the amorphous InGa₃Zn₂O₈ from interface 1, amorphous InGa₃Zn₂O₈ under amorphous HfO₂", "stack": "amorphous HfO₂ on amorphous InGa₃Zn₂O₈", "series": ["a proton's hop in amorphous InGa₃Zn₂O₈, towards the channel's middle, in a stack of amorphous HfO₂ on amorphous InGa₃Zn₂O₈, by its depth at interface 1, amorphous InGa₃Zn₂O₈ under amorphous HfO₂"], "model": "The clean cell has 260 atoms and is 11.0 × 11.0 Å in the plane. It repeats 14 Å of amorphous InGa₃Zn₂O₈ and 12 Å of amorphous HfO₂, with no vacuum. The periodic stack has 14 Å of amorphous InGa₃Zn₂O₈ and 12 Å of amorphous HfO₂, with two abrupt interfaces and no hydrogen. Both glasses were melted and quenched together, with walls to keep their cations from mixing, on the learned potential NEP89, and then annealed on the learned potential PET-MAD, while a restraint kept the layers from polarising along the normal. This one was chosen from 8 that r²SCAN relaxed, by their energies, gaps, built-in fields and odd coordinations. It was quenched as InGaZnO₄, and Ga then replaced half of the In, evenly in depth and on the sites with fewer neighbours. r²SCAN aged it by keeping whichever of 601 local disturbances lowered it, and relaxed its atoms and its period at a fixed area. The glass rearranged on that replacement, with atoms moving by up to 2.3 Å, so a site may have other neighbours than in the InGaZnO₄ stack. It is one model of many possible local structures.", "method": "Plane-wave PAW DFT in our DFT code, with waves that fade out about a cutoff of 510 eV and end at 561, the one k-point (¼, ¼, ¼) and 0.01 eV of Gaussian smearing. A model of springs sketched routes for this step, with its possible partners and the sides from which they meet. A learned potential followed those, and proposed 3 routes. The meta-GGA r²SCAN took a single point at each one's top, and relaxed the ends of the lowest 2, with all atoms free in a fixed lattice. It ran a climbing-image nudged elastic band of five inner images on 1 of them. The screened hybrid HSE06 then relaxed that route's ends and band again. The values in the double range-separated hybrid HISS are single points on HSE06's structures. A charge's periodic images are removed by this study's own solution of Komsa and Pasquarello's model for layered dielectrics. A band edge is the bulk's in the same functional, lined up by the potential in its layer. Every functional's start, top and end were solved with a search for lower electronic states. This is one step at one site of one model, and another mechanism can be lower. The energies have no vibrations, tunnelling or temperature.", "known_errors": "Against 10 measured activation energies of H₂'s reaction with dangling bonds and of the H's loss, with zero-point terms, HSE06 was 0.35 eV off on average (16% of their size). That missed our marks, but beat predicting no change between like cases. The others' mean misses were: HISS 0.36 eV (17%), r²SCAN 0.39 eV (18%). At the Si and Ge of a channel, its barriers counted from H₂ in the gas were on average 0.33 eV too low (21%), and its energies to free an H atom 0.48 eV too high (18%). Some of the measured barriers count from H₂ dissolved in the oxide, which could move that first error by 0.1 eV (6%) either way. Those are all in Si, SiGe, SiC or SiO₂, and no other material's, passivant's or step's energy was checked. In 162 cases drawn at random, a wider search from another seed found a top over 0.1 eV lower in r²SCAN for 11, by up to 1.05 eV (65% of its barrier). In 124 cases, VASP's r²SCAN barrier on the same structures differed by 0.01 eV on average (0.9%).", "conventions": "The reaction energy is the end's less the start's. Each is this route's own local minimum, with the reactants or the products side by side, and their lowest form can lie well under it. Atoms keep their numbers in the clean stack, but for added ones and the site's own H, which follow those, and z runs across the layers. Each near atom is given in one periodic image, so a bond may cross the cell's edge. An IAO charge is an atom's charge in our DFT code's intrinsic atomic orbitals. This thin cell's gap is wider than the bulk's, so it can hold a carrier on atoms that it would leave in a thick layer.", "bonds_in_HSE06": {"broken": ["Zn41–O191", "O257–H261"], "formed": ["Zn41–O229", "O117–Hf164", "Hf174–O257", "O191–H261"]}, "barrier_eV": {"HSE06": 0.72, "HISS": 0.91, "r²SCAN": 0.66}, "reverse_barrier_eV": {"HSE06": 0.6, "HISS": 0.78, "r²SCAN": 0.55}, "reaction_energy_eV": {"HSE06": 0.12, "HISS": 0.12, "r²SCAN": 0.11}, "agreement_of_the_functionals": {"spread_of_the_barrier": "0.25 eV, or 35% of HSE06's barrier", "all_give_the_reaction_energy_one_sign": true}, "paths": {"HSE06": {"distance_along_it_angstrom": [0.0, 1.38, 2.66, 3.9, 5.32, 6.7, 8.1], "uncorrected_energy_eV": [0.0, 0.17, 0.29, 0.68, 0.35, 0.15, 0.1], "lengths_angstrom": {"Zn41–O191": [2.0, 2.02, 2.02, 2.09, 2.38, 3.01, 2.94], "Zn41–O229": [3.18, 3.26, 3.3, 3.25, 2.8, 2.09, 2.11], "O117–Hf164": [3.01, 2.51, 2.47, 2.4, 2.41, 2.35, 2.34], "Hf174–O257": [2.74, 2.53, 2.33, 2.12, 2.13, 2.16, 2.27], "O191–H261": [3.24, 2.9, 2.38, 1.12, 0.98, 0.98, 0.98], "O257–H261": [0.99, 0.97, 0.97, 1.31, 2.35, 2.93, 3.1]}}, "r²SCAN": {"distance_along_it_angstrom": [0.0, 1.28, 2.6, 3.84, 5.13, 6.61, 7.95], "uncorrected_energy_eV": [0.0, 0.09, 0.22, 0.63, 0.34, 0.13, 0.09], "lengths_angstrom": {"Zn41–O191": [2.0, 2.02, 2.01, 2.08, 2.33, 2.98, 2.91], "Zn41–O229": [3.16, 3.25, 3.29, 3.23, 2.82, 2.1, 2.1], "O117–Hf164": [2.89, 2.48, 2.47, 2.41, 2.42, 2.36, 2.35], "Hf174–O257": [2.7, 2.52, 2.32, 2.12, 2.13, 2.17, 2.27], "O191–H261": [3.22, 2.92, 2.41, 1.13, 0.98, 0.99, 0.99], "O257–H261": [0.99, 0.97, 0.97, 1.33, 2.27, 2.94, 3.11]}}}, "hydrogen's_vibrations_in_r²SCAN": {"moving_atoms_with_all_others_held": ["H261"], "harmonic_modes_per_cm": {"start": [784, 1052, 3191], "top": [354, 1321, 1722], "end": [816, 1073, 3241]}, "note": "The top's unstable mode needs atoms that are held here, so it isn't among these, and the top's zero-point term keeps a mode too many.", "zero_point_energy_to_add_eV": {"barrier": {"H": -0.101, "D": -0.071}, "reverse_barrier": {"H": -0.107, "D": -0.076}, "reaction_energy": {"H": 0.006, "D": 0.004}}}, "rates": {"about": "Estimates as (kT/h) exp(−barrier/kT), with any zero-point term above, and with no entropy or tunnelling. They are for atoms that already lie as at that end, so the supply of a reactant isn't in them. A barrier under 0.15 eV has none, nor has a path with no top between its ends, or an end that is held or that lies over a dip. The isotope ratio is from the harmonic partition functions of the modes above. An error of 0.1 eV is a factor of 18 at 125 °C, and of 6 at 400 °C.", "forward at 125 °C": {"log10_per_second": {"HSE06": 5.1, "HISS": 2.7, "r²SCAN": 5.8}, "spread_in_decades": 3.1, "rate_over_that_with_D_for_every_moving_H": 2.1}, "forward at 400 °C": {"log10_per_second": {"HSE06": 8.5, "HISS": 7.1, "r²SCAN": 9.0}, "spread_in_decades": 1.9, "rate_over_that_with_D_for_every_moving_H": 1.5}, "reverse at 125 °C": {"log10_per_second": {"HSE06": 6.7, "HISS": 4.4, "r²SCAN": 7.3}, "spread_in_decades": 2.9, "rate_over_that_with_D_for_every_moving_H": 2.3}, "reverse at 400 °C": {"log10_per_second": {"HSE06": 9.5, "HISS": 8.1, "r²SCAN": 9.8}, "spread_in_decades": 1.7, "rate_over_that_with_D_for_every_moving_H": 1.5}}, "electrons_in_HSE06": {"gap of amorphous InGa₃Zn₂O₈, eV": 2.86, "start": {"iao_charges": {"H261": 0.39, "O191": -0.95, "O257": -0.89}}, "top": {"iao_charges": {"H261": 0.36, "O191": -0.86, "O257": -0.99}}, "end": {"iao_charges": {"H261": 0.39, "O191": -0.76, "O257": -1.0}}}, "ends_in_HSE06": {"start": [{"atom": "H261", "bonds_angstrom": {"O257": 0.991}}, {"atom": "O191", "bonds_angstrom": {"Ga11": 1.769, "Zn41": 2.004, "In26": 2.086}, "bond_angles_degrees": [113.4, 115.4, 116.2]}, {"atom": "O257", "bonds_angstrom": {"H261": 0.991, "Ga11": 1.875, "Zn51": 1.897}, "bond_angles_degrees": [110.5, 111.0, 120.9]}], "end": [{"atom": "H261", "bonds_angstrom": {"O191": 0.981}}, {"atom": "O191", "bonds_angstrom": {"H261": 0.981, "Ga11": 1.829, "In26": 2.16}, "bond_angles_degrees": [101.7, 110.5, 119.7]}, {"atom": "O257", "bonds_angstrom": {"Ga11": 1.813, "Zn51": 1.886, "Hf174": 2.269}, "bond_angles_degrees": [90.9, 110.1, 157.9]}]}, "near_atoms_in_HSE06_angstrom": {"start": {"H261": [0.78, -1.08, 1.04], "O191": [-0.87, 1.15, -0.63], "O257": [0.2, -1.48, 0.34], "Ga11": [-1.32, -0.43, 0.03], "Zn51": [1.26, -2.11, -1.1], "In26": [0.34, 1.09, -2.33], "O130": [-1.75, -0.29, 1.83], "Zn41": [-0.32, 2.55, 0.69], "O227": [2.15, 1.3, -1.32], "Hf174": [-0.86, -1.79, 2.84], "O95": [0.04, -0.94, -2.92], "O78": [-2.47, -1.5, -0.8], "O85": [1.59, 2.69, 0.88], "O117": [0.99, -0.88, 2.71], "O84": [-1.08, 2.33, 2.47], "O195": [-3.9, 0.81, 0.29], "O251": [0.42, 3.29, -2.01], "Ga21": [1.94, 3.25, -0.81], "O105": [-1.45, 1.09, -3.61], "O76": [-1.49, 3.87, -0.08], "O210": [-0.32, -3.66, 2.37], "O114": [2.36, -3.45, -0.03], "O113": [3.62, -1.31, 1.2], "Hf178": [2.84, -1.43, 3.13], "Hf164": [0.76, 0.08, 5.55], "O229": [0.16, 4.93, 2.75]}, "top, those over 0.1 Å from the start": {"H261": [0.0, 0.0, 0.0], "O191": [-0.6, 0.86, -0.39], "O257": [0.09, -1.24, 0.41], "Ga11": [-1.99, -0.28, 0.18], "Zn51": [1.09, -2.08, -0.93], "O130": [-1.73, -0.26, 2.02], "Zn41": [-0.21, 2.55, 0.78], "Hf174": [-0.21, -1.48, 2.49], "O78": [-2.61, -1.54, -0.91], "O85": [1.7, 2.65, 0.9], "O117": [1.39, -0.47, 3.02], "O84": [-1.04, 2.46, 2.52], "O195": [-3.58, 0.83, 0.4], "O105": [-1.47, 1.06, -3.51], "O76": [-1.54, 3.67, -0.1], "O210": [-0.28, -3.48, 2.16], "O114": [2.25, -3.44, 0.02], "O113": [3.74, -1.32, 1.28], "Hf178": [3.17, -1.47, 3.31], "Hf164": [0.86, 0.11, 5.3], "O229": [0.12, 5.1, 2.78]}, "end, those over 0.1 Å from the start": {"H261": [0.25, 1.26, 0.09], "O191": [-0.5, 0.98, -0.48], "O257": [0.07, -1.79, 0.6], "Ga11": [-1.2, -0.6, 0.1], "Zn51": [1.26, -2.1, -0.83], "In26": [0.38, 1.11, -2.44], "Zn41": [-0.21, 3.44, 1.11], "Hf174": [-0.67, -1.75, 2.74], "O78": [-2.44, -1.4, -0.9], "O85": [1.49, 2.61, 0.81], "O117": [1.05, -0.66, 3.14], "O76": [-1.59, 3.87, -0.11], "O210": [-0.24, -3.71, 2.48], "O114": [2.44, -3.5, 0.02], "Hf178": [2.93, -1.38, 3.22], "Hf164": [0.8, -0.04, 5.38], "O229": [0.14, 4.84, 2.64]}}, "run_times": ["r²SCAN relaxation in our DFT code (260 atoms): 227 s on 16 vCPUs (AMD EPYC).", "r²SCAN single point with a search for lower states in our DFT code, 4 runs (260 to 261 atoms): 201 to 298 s each on 32 vCPUs (AMD EPYC).", "sketches of the reaction's routes from a model of springs: 4 s on 2 vCPUs (AMD EPYC).", "searches for saddles and their ends with a learned potential, and not DFT (261 atoms): 17 s on one shared H100.", "r²SCAN single point in our DFT code, 3 runs (261 atoms): 90 to 132 s each on 16 vCPUs (AMD EPYC).", "r²SCAN relaxation of a reaction's end in our DFT code, 4 runs (261 atoms): 165 to 382 s each on 16 vCPUs (AMD EPYC).", "r²SCAN elastic band in our DFT code (261 atoms): 1,067 s on 32 vCPUs (AMD EPYC).", "HSE06 relaxation in our DFT code (260 atoms): 405 s on 32 vCPUs (AMD EPYC).", "HSE06 single point with a search for lower states in our DFT code (260 atoms): 1,134 s on 32 vCPUs (AMD EPYC).", "HSE06 relaxation of a reaction's end in our DFT code (261 atoms): 24 s on one H100.", "HSE06 relaxation of a reaction's end in our DFT code (261 atoms): 27 s on one H200.", "HSE06 elastic band in our DFT code (261 atoms): 128 s on one H200.", "HSE06 single point with a search for lower states in our DFT code, 3 runs (261 atoms): 59 to 67 s each on one H200.", "HISS single point with a search for lower states in our DFT code (261 atoms): 125 s on one H200.", "HISS single point with a search for lower states in our DFT code (260 atoms): 1,857 s on 32 vCPUs (Intel Xeon).", "HISS single point with a search for lower states in our DFT code, 2 runs (261 atoms): 87 to 88 s each on one H100.", "r²SCAN displacements of hydrogen in our DFT code, 3 runs (261 atoms): 330 to 565 s each on 16 vCPUs (AMD EPYC, Intel Xeon)."]}